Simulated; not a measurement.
{"series": "Ions by the loss of CO from MoBrₙ(CO), in the gas", "what_changes": "the number of Br ligands, n", "about": "These values are gathered from the members' own records, and the series may have further members that aren't given here. A pair of members is compared in the methods that have both. The methods disagree on it if two put it in opposite orders, each by more than any stated margin, and it's otherwise too close to tell if one is within that margin. Signs are counted likewise. A percentage is null where the mean size is within the margin. Agreement between methods doesn't show that they're right.", "quantities": [{"quantity": "the threshold at 0 K of dissociative ionisation, in eV", "methods_and_checks": ["A threshold is the least energy that an electron has to bring for the parts at rest, with no barrier or resonance calculated, and a negative one means that the step gives out energy. Single points in PySCF, in a triple-zeta basis with diffuse functions (quadruple zeta for CCSD(T)), on ωB97X-D3(BJ) structures, with a shared spin–orbit shift and, unless the value is vertical, zero-point energy. A member may never have been made. Each ion has the lowest form that any start reached. Other isomers weren't searched for, and may lie lower. The check that follows covers only the members that are marked as within it. On 16 measured thresholds of dissociative ionisation (of halomethanes, three hydrides and three carbonyls), ωB97M-V is off by a mean of 0.25 eV (2.1%), which passes the limit of 3% that was set beforehand, as do its trends."], "members": [{"member": "e⁻ + Mo(CO) → Mo⁺ + CO + 2 e⁻", "ωB97M-V": 7.19, "PBE0-D3(BJ)": 7.76, "r²SCAN-D4": 8.12, "B2GP-PLYP-D3(BJ)": 7.41, "CCSD(T)": 7.39}, {"member": "e⁻ + MoBr(CO) → MoBr⁺ + CO + 2 e⁻", "ωB97M-V": 9.26, "PBE0-D3(BJ)": 9.63, "r²SCAN-D4": 9.88, "B2GP-PLYP-D3(BJ)": 9.43, "CCSD(T)": 9.48}, {"member": "e⁻ + MoBr2(CO) → MoBr2⁺ + CO + 2 e⁻", "ωB97M-V": 9.57, "PBE0-D3(BJ)": 9.68, "r²SCAN-D4": 9.64, "B2GP-PLYP-D3(BJ)": 9.44, "CCSD(T)": 9.45}], "agreement": {"margin": 0.05, "all methods": {"on_each_member's_sign": {"agree": 3, "disagree": 0}, "on_each_pair's_order": {"agree": 2, "disagree": 1}}, "PBE0-D3(BJ) against ωB97M-V": {"on_each_member's_sign": {"agree": 3, "disagree": 0}, "on_each_pair's_order": {"agree": 2, "disagree": 0, "too_close_to_tell": 1}, "mean_difference": 0.35, "mean_absolute_difference_as_percent_of_the_mean_size": 4.0, "mean_absolute_difference_in_changes_between_members_as_percent_of_their_mean_size": 19.3}, "r²SCAN-D4 against ωB97M-V": {"on_each_member's_sign": {"agree": 3, "disagree": 0}, "on_each_pair's_order": {"agree": 2, "disagree": 1}, "mean_difference": 0.54, "mean_absolute_difference_as_percent_of_the_mean_size": 6.2, "mean_absolute_difference_in_changes_between_members_as_percent_of_their_mean_size": 36.1}, "B2GP-PLYP-D3(BJ) against ωB97M-V": {"on_each_member's_sign": {"agree": 3, "disagree": 0}, "on_each_pair's_order": {"agree": 2, "disagree": 0, "too_close_to_tell": 1}, "mean_difference": 0.0867, "mean_absolute_difference_as_percent_of_the_mean_size": 2.0, "mean_absolute_difference_in_changes_between_members_as_percent_of_their_mean_size": 14.7}, "CCSD(T) against ωB97M-V": {"on_each_member's_sign": {"agree": 3, "disagree": 0}, "on_each_pair's_order": {"agree": 2, "disagree": 0, "too_close_to_tell": 1}, "mean_difference": 0.1, "mean_absolute_difference_as_percent_of_the_mean_size": 2.1, "mean_absolute_difference_in_changes_between_members_as_percent_of_their_mean_size": 14.3}}}, {"quantity": "the threshold at 0 K of dissociative attachment, with the electron on what remains, in eV", "methods_and_checks": ["A threshold is the least energy that an electron has to bring for the parts at rest, with no barrier or resonance calculated, and a negative one means that the step gives out energy. Single points in PySCF, in a triple-zeta basis with diffuse functions (quadruple zeta for CCSD(T)), on ωB97X-D3(BJ) structures, with a shared spin–orbit shift and, unless the value is vertical, zero-point energy. A member may never have been made. Each ion has the lowest form that any start reached. Other isomers weren't searched for, and may lie lower. Thresholds of attachment aren't checked against measurements."], "members": [{"member": "e⁻ + Mo(CO) → Mo⁻ + CO", "ωB97M-V": -0.34, "PBE0-D3(BJ)": 0.22, "r²SCAN-D4": 0.32, "B2GP-PLYP-D3(BJ)": -0.13, "CCSD(T)": -0.4}, {"member": "e⁻ + MoBr(CO) → MoBr⁻ + CO", "ωB97M-V": 0.06, "PBE0-D3(BJ)": 0.28, "r²SCAN-D4": 0.34, "B2GP-PLYP-D3(BJ)": 0.25, "CCSD(T)": 0.02}, {"member": "e⁻ + MoBr2(CO) → MoBr2⁻ + CO", "ωB97M-V": -1.56, "PBE0-D3(BJ)": -1.34, "r²SCAN-D4": -1.2, "B2GP-PLYP-D3(BJ)": -1.44, "CCSD(T)": -1.65}], "agreement": {"margin": 0.05, "all methods": {"on_each_member's_sign": {"agree": 1, "disagree": 1, "too_close_to_tell": 1}, "on_each_pair's_order": {"agree": 2, "disagree": 0, "too_close_to_tell": 1}}, "PBE0-D3(BJ) against ωB97M-V": {"on_each_member's_sign": {"agree": 2, "disagree": 1}, "on_each_pair's_order": {"agree": 3, "disagree": 0}, "mean_difference": 0.333, "mean_absolute_difference_as_percent_of_the_mean_size": 51.0, "mean_absolute_difference_in_changes_between_members_as_percent_of_their_mean_size": 21.0}, "r²SCAN-D4 against ωB97M-V": {"on_each_member's_sign": {"agree": 2, "disagree": 1}, "on_each_pair's_order": {"agree": 2, "disagree": 0, "too_close_to_tell": 1}, "mean_difference": 0.433, "mean_absolute_difference_as_percent_of_the_mean_size": 66.3, "mean_absolute_difference_in_changes_between_members_as_percent_of_their_mean_size": 23.5}, "B2GP-PLYP-D3(BJ) against ωB97M-V": {"on_each_member's_sign": {"agree": 3, "disagree": 0}, "on_each_pair's_order": {"agree": 3, "disagree": 0}, "mean_difference": 0.173, "mean_absolute_difference_as_percent_of_the_mean_size": 26.5, "mean_absolute_difference_in_changes_between_members_as_percent_of_their_mean_size": 5.6}, "CCSD(T) against ωB97M-V": {"on_each_member's_sign": {"agree": 2, "disagree": 0, "too_close_to_tell": 1}, "on_each_pair's_order": {"agree": 3, "disagree": 0}, "mean_difference": -0.0633, "mean_absolute_difference_as_percent_of_the_mean_size": 9.7, "mean_absolute_difference_in_changes_between_members_as_percent_of_their_mean_size": 3.1}}}]}